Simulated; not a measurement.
{"material": "amorphous La₂Ti₂O₇ on GaN", "family": "amorphous insulators on GaN and silicon carbide", "design": {"channel": "GaN", "host": "Ti", "guest": "La", "share": 0.5, "nitrogen": 0}, "what": "one periodic stack of amorphous La₂Ti₂O₇ and GaN(0001), with two interfaces", "formula": "Ga120La18Ti18H18N120O72", "method": "Quenched from the melt with the learned potential PET-MAD, and partly relaxed in r²SCAN with the channel's inner planes held. The barriers use this stack's line-up, HSE06 edges for the channel, and dielectric-dependent PBE0 edges for the vibrating glass. The channel is two mirrored halves, whose backs are capped with hydrogen and face each other across a gap.", "check_against_measurements": {"summary": "Barriers for holes were compared with 18 photoemission values from three groups, mostly of simple oxides on GaN. A change of insulator within one group's values was 0.63 eV off, against 1.03 eV for predicting no change, but among the metal oxides alone it was hardly better than predicting no change. Barriers for electrons failed the same check (1.6 eV off, no better than no change), and oxynitrides, the interface's own dipole and the other properties are unchecked.", "properties": {"barrier for holes": {"bar": "missed, with an error in a change of 0.63 eV, where 0.5 was allowed and predicting no change gives 1.03", "least_change_taken_as_resolved": "0.65 eV"}}, "failed": {"barrier for electrons": "an error in a change of 1.63 eV, against a bar of 0.50 and 1.60 for predicting no change"}}, "known_limit": "Against 12 measured cases on GaN and SiC, ten of this method's conduction edges were within about 0.8 eV, as often high as low. MgO's was about 3 eV too low, and that of an oxide of Al and Ti 1.5 eV too high. So a change in the barrier for electrons between insulators was no better than predicting none.", "caveats": ["By our own rule, a cell is partly crystallised if its cations' strongest Bragg peak is over half a perfect crystal's. Glassy ones have 0.15 to 0.4 of it, and some lie between.", "The hybrid's gaps of these glasses can miss those of real films by about 2 eV either way. Silica's is 9.9 eV against a measured 8.9 (Afanas'ev and Stesmans, 2000), and MgO's barriers on GaN are 2.3 eV for holes and 0.1 for electrons, against a measured 1.2 and 2.8 (Supardan and colleagues, 2019)."], "against_photoemission": "This very pair wasn't compared. In the check's La₂O₃ on GaN, the barrier for holes is 0.97 eV below one group's measured value. In the check's TiO₂ on GaN, the insulator's conduction edge over the channel's valence edge is 0.53 eV above one group's measured value, and the barrier for holes is 0.34 eV above one group's measured value. This design may miss by another amount.", "quench_ps": 13.8, "partly_crystallised": false, "strongest_bragg_peak_of_the_cations": 0.27, "barriers_ev": {"electrons": 0.988, "holes": 0.945}, "r2scan_gap_at_one_k_point_ev": 2.157, "largest_force_left_ev_angstrom": 0.056, "structure_from_learned_potential": {"lattice_angstrom": [[9.567, 5.524, 0.0], [-9.567, 5.524, 0.0], [0.0, 0.0, 45.906]], "sites_fractional": [["Ga", 0.9972, 0.4966, 0.6127], ["Ga", 0.1661, 0.8298, 0.6103], ["Ga", 0.9954, 0.9932, 0.6125], ["Ga", 0.1643, 0.3286, 0.61], ["Ga", 0.3273, 0.6591, 0.608], ["Ga", 0.3318, 0.1619, 0.6092], ["Ga", 0.5, 0.4966, 0.6103], ["Ga", 0.664, 0.8279, 0.6105], ["Ga", 0.4964, 0.991, 0.6095], ["Ga", 0.6574, 0.3213, 0.6123], ["Ga", 0.8354, 0.6643, 0.6128], ["Ga", 0.8323, 0.1665, 0.6126], ["N", 0.1612, 0.662, 0.5968], ["N", 0.3321, 0.9965, 0.5966], ["N", 0.1616, 0.1599, 0.5977], ["N", 0.3318, 0.4938, 0.5963], ["N", 0.4977, 0.8255, 0.5959], ["N", 0.4975, 0.3293, 0.5964], ["N", 0.6679, 0.663, 0.5981], ["N", 0.8311, 0.9968, 0.5982], ["N", 0.6633, 0.1591, 0.5973], ["N", 0.828, 0.4926, 0.5988], ["N", 0.9988, 0.8303, 0.5971], ["N", 0.9999, 0.3322, 0.5976], ["Ga", 0.1651, 0.6658, 0.5543], ["Ga", 0.3332, 0.9994, 0.5541], ["Ga", 0.1654, 0.1653, 0.5546], ["Ga", 0.3334, 0.4988, 0.554], ["Ga", 0.5003, 0.8327, 0.5539], ["Ga", 0.5005, 0.333, 0.5543], ["Ga", 0.6675, 0.6663, 0.5549], ["Ga", 0.8334, 0.0001, 0.5552], ["Ga", 0.6668, 0.1662, 0.5548], ["Ga", 0.8327, 0.4991, 0.5557], ["Ga", 0.9994, 0.833, 0.5548], ["Ga", 0.9997, 0.3335, 0.5549], ["N", 0.0, 0.5, 0.5407], ["N", 0.1667, 0.8333, 0.5407], ["N", 0.0, 0.0, 0.5407], ["N", 0.1667, 0.3333, 0.5407], ["N", 0.3333, 0.6667, 0.5407], ["N", 0.3333, 0.1667, 0.5407], ["N", 0.5, 0.5, 0.5407], ["N", 0.6667, 0.8333, 0.5407], ["N", 0.5, 0.0, 0.5407], ["N", 0.6667, 0.3333, 0.5407], ["N", 0.8333, 0.6667, 0.5407], ["N", 0.8333, 0.1667, 0.5407], ["Ga", 0.0, 0.5, 0.498], ["Ga", 0.1667, 0.8333, 0.498], ["Ga", 0.0, 0.0, 0.498], ["Ga", 0.1667, 0.3333, 0.498], ["Ga", 0.3333, 0.6667, 0.498], ["Ga", 0.3333, 0.1667, 0.498], ["Ga", 0.5, 0.5, 0.498], ["Ga", 0.6667, 0.8333, 0.498], ["Ga", 0.5, 0.0, 0.498], ["Ga", 0.6667, 0.3333, 0.498], ["Ga", 0.8333, 0.6667, 0.498], ["Ga", 0.8333, 0.1667, 0.498], ["N", 0.1667, 0.6667, 0.4841], ["N", 0.3333, 1.0, 0.4841], ["N", 0.1667, 0.1667, 0.4841], ["N", 0.3333, 0.5, 0.4841], ["N", 0.5, 0.8333, 0.4841], ["N", 0.5, 0.3333, 0.4841], ["N", 0.6667, 0.6667, 0.4841], ["N", 0.8333, 1.0, 0.4841], ["N", 0.6667, 0.1667, 0.4841], ["N", 0.8333, 0.5, 0.4841], ["N", 0.0, 0.8333, 0.4841], ["N", 1.0, 0.3333, 0.4841], ["Ga", 0.1667, 0.6667, 0.4415], ["Ga", 0.3333, 1.0, 0.4415], ["Ga", 0.1667, 0.1667, 0.4415], ["Ga", 0.3333, 0.5, 0.4415], ["Ga", 0.5, 0.8333, 0.4415], ["Ga", 0.5, 0.3333, 0.4415], ["Ga", 0.6667, 0.6667, 0.4415], ["Ga", 0.8333, 1.0, 0.4415], ["Ga", 0.6667, 0.1667, 0.4415], ["Ga", 0.8333, 0.5, 0.4415], ["Ga", 0.0, 0.8333, 0.4415], ["Ga", 1.0, 0.3333, 0.4415], ["N", 0.0, 0.5, 0.4275], ["N", 0.1667, 0.8333, 0.4275], ["N", 0.0, 0.0, 0.4275], ["N", 0.1667, 0.3333, 0.4275], ["N", 0.3333, 0.6667, 0.4275], ["N", 0.3333, 0.1667, 0.4275], ["N", 0.5, 0.5, 0.4275], ["N", 0.6667, 0.8333, 0.4275], ["N", 0.5, 0.0, 0.4275], ["N", 0.6667, 0.3333, 0.4275], ["N", 0.8333, 0.6667, 0.4275], ["N", 0.8333, 0.1667, 0.4275], ["Ga", 0.0, 0.5, 0.3849], ["Ga", 0.1667, 0.8333, 0.3849], ["Ga", 0.0, 0.0, 0.3849], ["Ga", 0.1667, 0.3333, 0.3849], ["Ga", 0.3333, 0.6667, 0.3849], ["Ga", 0.3333, 0.1667, 0.3849], ["Ga", 0.5, 0.5, 0.3849], ["Ga", 0.6667, 0.8333, 0.3849], ["Ga", 0.5, 0.0, 0.3849], ["Ga", 0.6667, 0.3333, 0.3849], ["Ga", 0.8333, 0.6667, 0.3849], ["Ga", 0.8333, 0.1667, 0.3849], ["N", 0.1667, 0.6667, 0.371], ["N", 0.3333, 1.0, 0.371], ["N", 0.1667, 0.1667, 0.371], ["N", 0.3333, 0.5, 0.371], ["N", 0.5, 0.8333, 0.371], ["N", 0.5, 0.3333, 0.371], ["N", 0.6667, 0.6667, 0.371], ["N", 0.8333, 1.0, 0.371], ["N", 0.6667, 0.1667, 0.371], ["N", 0.8333, 0.5, 0.371], ["N", 0.0, 0.8333, 0.371], ["N", 1.0, 0.3333, 0.371], ["H", 0.3333, 1.0, 0.3487], ["H", 0.1667, 0.1667, 0.3487], ["H", 0.3333, 0.5, 0.3487], ["H", 0.5, 0.8333, 0.3487], ["H", 0.6667, 0.6667, 0.3487], ["H", 0.6667, 0.1667, 0.3487], ["H", 0.8333, 0.5, 0.3487], ["H", 0.0, 0.8333, 0.3487], ["H", 1.0, 0.3333, 0.3487], ["Ga", 0.9927, 0.4995, 0.9997], ["Ga", 0.1798, 0.825, 0.0002], ["Ga", 0.0061, 0.9999, 0.0009], ["Ga", 0.1632, 0.3352, 0.9984], ["Ga", 0.3263, 0.6767, 0.0009], ["Ga", 0.3345, 0.1752, 0.0005], ["Ga", 0.5032, 0.5059, 0.002], ["Ga", 0.6674, 0.8368, 0.9976], ["Ga", 0.4989, 0.0046, 0.0006], ["Ga", 0.663, 0.3337, 0.0035], ["Ga", 0.8319, 0.6671, 0.001], ["Ga", 0.8315, 0.1672, 0.0017], ["N", 0.154, 0.6545, 0.0171], ["N", 0.3315, 0.0044, 0.0135], ["N", 0.1662, 0.1721, 0.0143], ["N", 0.3313, 0.5065, 0.0122], ["N", 0.5025, 0.8379, 0.0134], ["N", 0.4985, 0.3369, 0.0154], ["N", 0.6687, 0.6738, 0.0144], ["N", 0.8364, 0.0004, 0.0129], ["N", 0.666, 0.1675, 0.0155], ["N", 0.8303, 0.5004, 0.0152], ["N", 0.0075, 0.8309, 0.0123], ["N", 0.9983, 0.3353, 0.0131], ["Ga", 0.1648, 0.665, 0.0581], ["Ga", 0.3329, 0.0006, 0.0565], ["Ga", 0.1667, 0.1678, 0.0566], ["Ga", 0.3323, 0.5008, 0.0559], ["Ga", 0.5012, 0.834, 0.0562], ["Ga", 0.4995, 0.3335, 0.0575], ["Ga", 0.6672, 0.6683, 0.0567], ["Ga", 0.8333, 0.9994, 0.0561], ["Ga", 0.6666, 0.1664, 0.0574], ["Ga", 0.8341, 0.5005, 0.0572], ["Ga", 0.0015, 0.8327, 0.056], ["Ga", 0.0006, 0.3345, 0.0562], ["N", 0.0, 0.5, 0.0705], ["N", 0.1667, 0.8333, 0.0705], ["N", 0.0, 0.0, 0.0705], ["N", 0.1667, 0.3333, 0.0705], ["N", 0.3333, 0.6667, 0.0705], ["N", 0.3333, 0.1667, 0.0705], ["N", 0.5, 0.5, 0.0705], ["N", 0.6667, 0.8333, 0.0705], ["N", 0.5, 0.0, 0.0705], ["N", 0.6667, 0.3333, 0.0705], ["N", 0.8333, 0.6667, 0.0705], ["N", 0.8333, 0.1667, 0.0705], ["Ga", 0.0, 0.5, 0.1132], ["Ga", 0.1667, 0.8333, 0.1132], ["Ga", 0.0, 0.0, 0.1132], ["Ga", 0.1667, 0.3333, 0.1132], ["Ga", 0.3333, 0.6667, 0.1132], ["Ga", 0.3333, 0.1667, 0.1132], ["Ga", 0.5, 0.5, 0.1132], ["Ga", 0.6667, 0.8333, 0.1132], ["Ga", 0.5, 0.0, 0.1132], ["Ga", 0.6667, 0.3333, 0.1132], ["Ga", 0.8333, 0.6667, 0.1132], ["Ga", 0.8333, 0.1667, 0.1132], ["N", 0.1667, 0.6667, 0.1271], ["N", 0.3333, 1.0, 0.1271], ["N", 0.1667, 0.1667, 0.1271], ["N", 0.3333, 0.5, 0.1271], ["N", 0.5, 0.8333, 0.1271], ["N", 0.5, 0.3333, 0.1271], ["N", 0.6667, 0.6667, 0.1271], ["N", 0.8333, 1.0, 0.1271], ["N", 0.6667, 0.1667, 0.1271], ["N", 0.8333, 0.5, 0.1271], ["N", 0.0, 0.8333, 0.1271], ["N", 1.0, 0.3333, 0.1271], ["Ga", 0.1667, 0.6667, 0.1697], ["Ga", 0.3333, 1.0, 0.1697], ["Ga", 0.1667, 0.1667, 0.1697], ["Ga", 0.3333, 0.5, 0.1697], ["Ga", 0.5, 0.8333, 0.1697], ["Ga", 0.5, 0.3333, 0.1697], ["Ga", 0.6667, 0.6667, 0.1697], ["Ga", 0.8333, 1.0, 0.1697], ["Ga", 0.6667, 0.1667, 0.1697], ["Ga", 0.8333, 0.5, 0.1697], ["Ga", 0.0, 0.8333, 0.1697], ["Ga", 1.0, 0.3333, 0.1697], ["N", 0.0, 0.5, 0.1837], ["N", 0.1667, 0.8333, 0.1837], ["N", 0.0, 0.0, 0.1837], ["N", 0.1667, 0.3333, 0.1837], ["N", 0.3333, 0.6667, 0.1837], ["N", 0.3333, 0.1667, 0.1837], ["N", 0.5, 0.5, 0.1837], ["N", 0.6667, 0.8333, 0.1837], ["N", 0.5, 0.0, 0.1837], ["N", 0.6667, 0.3333, 0.1837], ["N", 0.8333, 0.6667, 0.1837], ["N", 0.8333, 0.1667, 0.1837], ["Ga", 0.0, 0.5, 0.2263], ["Ga", 0.1667, 0.8333, 0.2263], ["Ga", 0.0, 0.0, 0.2263], ["Ga", 0.1667, 0.3333, 0.2263], ["Ga", 0.3333, 0.6667, 0.2263], ["Ga", 0.3333, 0.1667, 0.2263], ["Ga", 0.5, 0.5, 0.2263], ["Ga", 0.6667, 0.8333, 0.2263], ["Ga", 0.5, 0.0, 0.2263], ["Ga", 0.6667, 0.3333, 0.2263], ["Ga", 0.8333, 0.6667, 0.2263], ["Ga", 0.8333, 0.1667, 0.2263], ["N", 0.1667, 0.6667, 0.2402], ["N", 0.3333, 1.0, 0.2402], ["N", 0.1667, 0.1667, 0.2402], ["N", 0.3333, 0.5, 0.2402], ["N", 0.5, 0.8333, 0.2402], ["N", 0.5, 0.3333, 0.2402], ["N", 0.6667, 0.6667, 0.2402], ["N", 0.8333, 1.0, 0.2402], ["N", 0.6667, 0.1667, 0.2402], ["N", 0.8333, 0.5, 0.2402], ["N", 0.0, 0.8333, 0.2402], ["N", 1.0, 0.3333, 0.2402], ["H", 0.3333, 1.0, 0.2625], ["H", 0.1667, 0.1667, 0.2625], ["H", 0.3333, 0.5, 0.2625], ["H", 0.5, 0.8333, 0.2625], ["H", 0.6667, 0.6667, 0.2625], ["H", 0.6667, 0.1667, 0.2625], ["H", 0.8333, 0.5, 0.2625], ["H", 0.0, 0.8333, 0.2625], ["H", 1.0, 0.3333, 0.2625], ["O", 0.1017, 0.8939, 0.7626], ["La", 0.7942, 0.4613, 0.6787], ["O", 0.6597, 0.6857, 0.8642], ["Ti", 0.3437, 0.4233, 0.9412], ["O", 0.1876, 0.33, 0.6515], ["O", 0.518, 0.0507, 0.9612], ["O", 0.8641, 0.8897, 0.7221], ["La", 0.1513, 0.4804, 0.6824], ["O", 0.4575, 0.9382, 0.6486], ["O", 0.8025, 0.636, 0.9615], ["O", 0.8642, 0.6746, 0.6529], ["O", 0.5207, 0.4608, 0.8277], ["O", 0.959, 0.1132, 0.7738], ["O", 0.6337, 0.2945, 0.6517], ["La", 0.4084, 0.0543, 0.6852], ["O", 0.2376, 0.2117, 0.7776], ["O", 0.8226, 0.1787, 0.9611], ["O", 0.3388, 0.3283, 0.7063], ["Ti", 0.8207, 0.7112, 0.7267], ["O", 0.3358, 0.8897, 0.7273], ["O", 0.3299, 0.2071, 0.9606], ["O", 0.7627, 0.3282, 0.9133], ["O", 0.6483, 0.0448, 0.9137], ["La", 0.7428, 0.1693, 0.8694], ["O", 0.2991, 0.4364, 0.8021], ["O", 0.9605, 0.7071, 0.7059], ["La", 0.4146, 0.8501, 0.9297], ["O", 0.5079, 0.5018, 0.962], ["O", 0.5514, 0.9893, 0.8354], ["Ti", 0.1963, 0.0622, 0.9394], ["O", 0.485, 0.4744, 0.6508], ["O", 0.8554, 0.8439, 0.9037], ["O", 0.3216, 0.6695, 0.7575], ["O", 0.3792, 0.3823, 0.9064], ["O", 0.2205, 0.9158, 0.9309], ["O", 0.3578, 0.5957, 0.932], ["Ti", 0.5131, 0.3979, 0.7254], ["Ti", 0.1041, 0.2637, 0.7922], ["La", 0.7564, 0.4227, 0.7862], ["O", 0.988, 0.2128, 0.7157], ["O", 0.6714, 0.8441, 0.9573], ["Ti", 0.4038, 0.3277, 0.7984], ["O", 0.2841, 0.7759, 0.9719], ["La", 0.7019, 0.4513, 0.866], ["O", 0.0211, 0.6172, 0.7947], ["O", 0.3181, 0.6466, 0.6481], ["O", 0.9707, 0.4549, 0.7222], ["O", 0.0772, 0.3954, 0.773], ["La", 0.0616, 0.4955, 0.8348], ["Ti", 0.647, 0.6514, 0.8244], ["O", 0.9746, 0.5168, 0.9578], ["Ti", 0.474, 0.7918, 0.6665], ["La", 0.6455, 0.6713, 0.9256], ["O", 0.3249, 0.8101, 0.8815], ["La", 0.7239, 0.9997, 0.792], ["O", 0.9765, 0.2538, 0.8985], ["O", 0.3325, 0.1704, 0.6503], ["O", 0.7982, 0.8512, 0.82], ["O", 0.0375, 0.2535, 0.8281], ["Ti", 0.0321, 0.8454, 0.671], ["O", 0.834, 0.6505, 0.7617], ["O", 0.5482, 0.7054, 0.7984], ["La", 0.1134, 0.7023, 0.7469], ["O", 0.5962, 0.9021, 0.7552], ["Ti", 0.4533, 0.8229, 0.7294], ["O", 0.7867, 0.5744, 0.9089], ["Ti", 0.3407, 0.3252, 0.6654], ["O", 0.1662, 0.8412, 0.6507], ["O", 0.307, 0.1993, 0.8328], ["O", 0.6375, 0.8172, 0.6516], ["O", 0.565, 0.9349, 0.6972], ["O", 0.5629, 0.2777, 0.715], ["La", 0.0007, 0.8149, 0.8061], ["O", 0.532, 0.2042, 0.8654], ["O", 0.1291, 0.095, 0.907], ["O", 0.5141, 0.2311, 0.8023], ["O", 0.0016, 0.575, 0.8776], ["O", 0.9994, 0.4949, 0.6533], ["Ti", 0.3745, 0.847, 0.8442], ["O", 0.6577, 0.5611, 0.7109], ["La", 0.0956, 0.4745, 0.9136], ["Ti", 0.9444, 0.3028, 0.744], ["O", 0.1619, 0.3397, 0.9574], ["O", 0.7857, 0.6037, 0.8226], ["O", 0.2803, 0.934, 0.8325], ["O", 0.1628, 0.9794, 0.6971], ["O", 0.7842, 0.2347, 0.7651], ["Ti", 0.8076, 0.489, 0.9424], ["O", 0.6721, 0.3366, 0.963], ["O", 0.3029, 0.6881, 0.8208], ["O", 0.0332, 0.0015, 0.9608], ["O", 0.8459, 0.1765, 0.6519], ["O", 0.8055, 0.3584, 0.8344], ["Ti", 0.4228, 0.1272, 0.8342], ["O", 0.1964, 0.4732, 0.8708], ["O", 0.5221, 0.4169, 0.7656], ["O", 0.8236, 0.0179, 0.8687], ["La", 0.1042, 0.0716, 0.7356], ["Ti", 0.3643, 0.6191, 0.7915], ["La", 0.0447, 0.7871, 0.8954], ["O", 0.3852, 0.6768, 0.7007], ["La", 0.8969, 0.0556, 0.9261], ["O", 0.0046, 0.8834, 0.8558], ["Ti", 0.6804, 0.1796, 0.9416], ["La", 0.8149, 0.0196, 0.683], ["O", 0.9771, 0.9643, 0.6533], ["Ti", 0.8332, 0.8677, 0.8627], ["La", 0.1948, 0.2709, 0.8693]]}, "structure_after_r2scan": {"lattice_angstrom": [[9.567, 5.524, 0.0], [-9.567, 5.524, 0.0], [0.0, 0.0, 45.906]], "sites_fractional": [["Ga", 0.9991, 0.498, 0.6126], ["Ga", 0.1672, 0.8318, 0.6103], ["Ga", 0.9962, 0.9946, 0.6121], ["Ga", 0.1657, 0.3303, 0.6104], ["Ga", 0.33, 0.6615, 0.6082], ["Ga", 0.3332, 0.1643, 0.6089], ["Ga", 0.5011, 0.498, 0.6103], ["Ga", 0.6654, 0.8303, 0.6109], ["Ga", 0.4973, 0.9933, 0.6092], ["Ga", 0.6602, 0.3243, 0.6128], ["Ga", 0.8376, 0.6668, 0.6132], ["Ga", 0.8325, 0.1668, 0.6122], ["N", 0.1634, 0.6642, 0.5968], ["N", 0.3328, 0.9983, 0.5963], ["N", 0.1629, 0.1619, 0.5976], ["N", 0.3329, 0.4953, 0.5963], ["N", 0.4994, 0.828, 0.5958], ["N", 0.4997, 0.3313, 0.5964], ["N", 0.6693, 0.6651, 0.5983], ["N", 0.832, 0.9978, 0.5978], ["N", 0.6643, 0.1615, 0.5972], ["N", 0.8301, 0.4951, 0.5987], ["N", 0.0003, 0.8321, 0.5969], ["N", 0.001, 0.333, 0.5975], ["Ga", 0.1653, 0.6661, 0.5545], ["Ga", 0.3332, 0.9996, 0.5541], ["Ga", 0.1655, 0.1657, 0.5548], ["Ga", 0.3334, 0.499, 0.5542], ["Ga", 0.5005, 0.833, 0.554], ["Ga", 0.5009, 0.3334, 0.5544], ["Ga", 0.6678, 0.6667, 0.5552], ["Ga", 0.8334, 0.0001, 0.5552], ["Ga", 0.6668, 0.1667, 0.5549], ["Ga", 0.8328, 0.4994, 0.5558], ["Ga", 0.9996, 0.8331, 0.5549], ["Ga", 0.0, 0.3336, 0.5551], ["N", 0.0, 0.5, 0.5407], ["N", 0.1667, 0.8333, 0.5407], ["N", 0.0, 0.0, 0.5407], ["N", 0.1667, 0.3333, 0.5407], ["N", 0.3333, 0.6667, 0.5407], ["N", 0.3333, 0.1667, 0.5407], ["N", 0.5, 0.5, 0.5407], ["N", 0.6667, 0.8333, 0.5407], ["N", 0.5, 0.0, 0.5407], ["N", 0.6667, 0.3333, 0.5407], ["N", 0.8333, 0.6667, 0.5407], ["N", 0.8333, 0.1667, 0.5407], ["Ga", 0.0, 0.5, 0.498], ["Ga", 0.1667, 0.8333, 0.498], ["Ga", 0.0, 0.0, 0.498], ["Ga", 0.1667, 0.3333, 0.498], ["Ga", 0.3333, 0.6667, 0.498], ["Ga", 0.3333, 0.1667, 0.498], ["Ga", 0.5, 0.5, 0.498], ["Ga", 0.6667, 0.8333, 0.498], ["Ga", 0.5, 0.0, 0.498], ["Ga", 0.6667, 0.3333, 0.498], ["Ga", 0.8333, 0.6667, 0.498], ["Ga", 0.8333, 0.1667, 0.498], ["N", 0.1667, 0.6667, 0.4841], ["N", 0.3333, 1.0, 0.4841], ["N", 0.1667, 0.1667, 0.4841], ["N", 0.3333, 0.5, 0.4841], ["N", 0.5, 0.8333, 0.4841], ["N", 0.5, 0.3333, 0.4841], ["N", 0.6667, 0.6667, 0.4841], ["N", 0.8333, 1.0, 0.4841], ["N", 0.6667, 0.1667, 0.4841], ["N", 0.8333, 0.5, 0.4841], ["N", 0.0, 0.8333, 0.4841], ["N", 1.0, 0.3333, 0.4841], ["Ga", 0.1667, 0.6667, 0.4415], ["Ga", 0.3333, 1.0, 0.4415], ["Ga", 0.1667, 0.1667, 0.4415], ["Ga", 0.3333, 0.5, 0.4415], ["Ga", 0.5, 0.8333, 0.4415], ["Ga", 0.5, 0.3333, 0.4415], ["Ga", 0.6667, 0.6667, 0.4415], ["Ga", 0.8333, 1.0, 0.4415], ["Ga", 0.6667, 0.1667, 0.4415], ["Ga", 0.8333, 0.5, 0.4415], ["Ga", 0.0, 0.8333, 0.4415], ["Ga", 1.0, 0.3333, 0.4415], ["N", 0.0, 0.5, 0.4275], ["N", 0.1667, 0.8333, 0.4275], ["N", 0.0, 0.0, 0.4275], ["N", 0.1667, 0.3333, 0.4275], ["N", 0.3333, 0.6667, 0.4275], ["N", 0.3333, 0.1667, 0.4275], ["N", 0.5, 0.5, 0.4275], ["N", 0.6667, 0.8333, 0.4275], ["N", 0.5, 0.0, 0.4275], ["N", 0.6667, 0.3333, 0.4275], ["N", 0.8333, 0.6667, 0.4275], ["N", 0.8333, 0.1667, 0.4275], ["Ga", 0.0, 0.5, 0.3849], ["Ga", 0.1667, 0.8333, 0.3849], ["Ga", 0.0, 0.0, 0.3849], ["Ga", 0.1667, 0.3333, 0.3849], ["Ga", 0.3333, 0.6667, 0.3849], ["Ga", 0.3333, 0.1667, 0.3849], ["Ga", 0.5, 0.5, 0.3849], ["Ga", 0.6667, 0.8333, 0.3849], ["Ga", 0.5, 0.0, 0.3849], ["Ga", 0.6667, 0.3333, 0.3849], ["Ga", 0.8333, 0.6667, 0.3849], ["Ga", 0.8333, 0.1667, 0.3849], ["N", 0.1667, 0.6667, 0.371], ["N", 0.3333, 1.0, 0.371], ["N", 0.1667, 0.1667, 0.371], ["N", 0.3333, 0.5, 0.371], ["N", 0.5, 0.8333, 0.371], ["N", 0.5, 0.3333, 0.371], ["N", 0.6667, 0.6667, 0.371], ["N", 0.8333, 1.0, 0.371], ["N", 0.6667, 0.1667, 0.371], ["N", 0.8333, 0.5, 0.371], ["N", 0.0, 0.8333, 0.371], ["N", 1.0, 0.3333, 0.371], ["H", 0.3333, 1.0, 0.3487], ["H", 0.1667, 0.1667, 0.3487], ["H", 0.3333, 0.5, 0.3487], ["H", 0.5, 0.8333, 0.3487], ["H", 0.6667, 0.6667, 0.3487], ["H", 0.6667, 0.1667, 0.3487], ["H", 0.8333, 0.5, 0.3487], ["H", 0.0, 0.8333, 0.3487], ["H", 1.0, 0.3333, 0.3487], ["Ga", 0.9938, 0.5015, 0.9996], ["Ga", 0.1811, 0.8252, 0.9995], ["Ga", 0.0106, 0.0001, 0.0006], ["Ga", 0.1654, 0.3367, 0.9986], ["Ga", 0.3271, 0.6774, 0.0001], ["Ga", 0.337, 0.1777, 0.0008], ["Ga", 0.5069, 0.5079, 0.0014], ["Ga", 0.6676, 0.838, 0.9972], ["Ga", 0.5025, 0.0081, 0.0004], ["Ga", 0.6654, 0.3362, 0.0034], ["Ga", 0.835, 0.6697, 0.9994], ["Ga", 0.8345, 0.1701, 0.0022], ["N", 0.1566, 0.6561, 0.0171], ["N", 0.3335, 0.0056, 0.0131], ["N", 0.1683, 0.1731, 0.0144], ["N", 0.3346, 0.5081, 0.0119], ["N", 0.5025, 0.8394, 0.0133], ["N", 0.501, 0.3389, 0.0156], ["N", 0.6719, 0.6759, 0.0139], ["N", 0.8395, 0.0017, 0.0124], ["N", 0.6687, 0.1702, 0.0157], ["N", 0.8318, 0.5032, 0.015], ["N", 0.0095, 0.8313, 0.0125], ["N", 0.0014, 0.3382, 0.0135], ["Ga", 0.165, 0.665, 0.0579], ["Ga", 0.333, 0.0005, 0.0562], ["Ga", 0.1667, 0.1679, 0.0566], ["Ga", 0.3329, 0.5012, 0.0556], ["Ga", 0.5009, 0.834, 0.056], ["Ga", 0.4999, 0.3339, 0.0575], ["Ga", 0.6679, 0.6686, 0.0563], ["Ga", 0.8337, 0.9993, 0.0558], ["Ga", 0.6666, 0.1667, 0.0575], ["Ga", 0.8343, 0.5012, 0.0569], ["Ga", 0.0015, 0.8322, 0.0558], ["Ga", 0.0011, 0.3352, 0.0563], ["N", 0.0, 0.5, 0.0705], ["N", 0.1667, 0.8333, 0.0705], ["N", 0.0, 0.0, 0.0705], ["N", 0.1667, 0.3333, 0.0705], ["N", 0.3333, 0.6667, 0.0705], ["N", 0.3333, 0.1667, 0.0705], ["N", 0.5, 0.5, 0.0705], ["N", 0.6667, 0.8333, 0.0705], ["N", 0.5, 0.0, 0.0705], ["N", 0.6667, 0.3333, 0.0705], ["N", 0.8333, 0.6667, 0.0705], ["N", 0.8333, 0.1667, 0.0705], ["Ga", 0.0, 0.5, 0.1132], ["Ga", 0.1667, 0.8333, 0.1132], ["Ga", 0.0, 0.0, 0.1132], ["Ga", 0.1667, 0.3333, 0.1132], ["Ga", 0.3333, 0.6667, 0.1132], ["Ga", 0.3333, 0.1667, 0.1132], ["Ga", 0.5, 0.5, 0.1132], ["Ga", 0.6667, 0.8333, 0.1132], ["Ga", 0.5, 0.0, 0.1132], ["Ga", 0.6667, 0.3333, 0.1132], ["Ga", 0.8333, 0.6667, 0.1132], ["Ga", 0.8333, 0.1667, 0.1132], ["N", 0.1667, 0.6667, 0.1271], ["N", 0.3333, 1.0, 0.1271], ["N", 0.1667, 0.1667, 0.1271], ["N", 0.3333, 0.5, 0.1271], ["N", 0.5, 0.8333, 0.1271], ["N", 0.5, 0.3333, 0.1271], ["N", 0.6667, 0.6667, 0.1271], ["N", 0.8333, 1.0, 0.1271], ["N", 0.6667, 0.1667, 0.1271], ["N", 0.8333, 0.5, 0.1271], ["N", 0.0, 0.8333, 0.1271], ["N", 1.0, 0.3333, 0.1271], ["Ga", 0.1667, 0.6667, 0.1697], ["Ga", 0.3333, 1.0, 0.1697], ["Ga", 0.1667, 0.1667, 0.1697], ["Ga", 0.3333, 0.5, 0.1697], ["Ga", 0.5, 0.8333, 0.1697], ["Ga", 0.5, 0.3333, 0.1697], ["Ga", 0.6667, 0.6667, 0.1697], ["Ga", 0.8333, 1.0, 0.1697], ["Ga", 0.6667, 0.1667, 0.1697], ["Ga", 0.8333, 0.5, 0.1697], ["Ga", 0.0, 0.8333, 0.1697], ["Ga", 1.0, 0.3333, 0.1697], ["N", 0.0, 0.5, 0.1837], ["N", 0.1667, 0.8333, 0.1837], ["N", 0.0, 0.0, 0.1837], ["N", 0.1667, 0.3333, 0.1837], ["N", 0.3333, 0.6667, 0.1837], ["N", 0.3333, 0.1667, 0.1837], ["N", 0.5, 0.5, 0.1837], ["N", 0.6667, 0.8333, 0.1837], ["N", 0.5, 0.0, 0.1837], ["N", 0.6667, 0.3333, 0.1837], ["N", 0.8333, 0.6667, 0.1837], ["N", 0.8333, 0.1667, 0.1837], ["Ga", 0.0, 0.5, 0.2263], ["Ga", 0.1667, 0.8333, 0.2263], ["Ga", 0.0, 0.0, 0.2263], ["Ga", 0.1667, 0.3333, 0.2263], ["Ga", 0.3333, 0.6667, 0.2263], ["Ga", 0.3333, 0.1667, 0.2263], ["Ga", 0.5, 0.5, 0.2263], ["Ga", 0.6667, 0.8333, 0.2263], ["Ga", 0.5, 0.0, 0.2263], ["Ga", 0.6667, 0.3333, 0.2263], ["Ga", 0.8333, 0.6667, 0.2263], ["Ga", 0.8333, 0.1667, 0.2263], ["N", 0.1667, 0.6667, 0.2402], ["N", 0.3333, 1.0, 0.2402], ["N", 0.1667, 0.1667, 0.2402], ["N", 0.3333, 0.5, 0.2402], ["N", 0.5, 0.8333, 0.2402], ["N", 0.5, 0.3333, 0.2402], ["N", 0.6667, 0.6667, 0.2402], ["N", 0.8333, 1.0, 0.2402], ["N", 0.6667, 0.1667, 0.2402], ["N", 0.8333, 0.5, 0.2402], ["N", 0.0, 0.8333, 0.2402], ["N", 1.0, 0.3333, 0.2402], ["H", 0.3333, 1.0, 0.2625], ["H", 0.1667, 0.1667, 0.2625], ["H", 0.3333, 0.5, 0.2625], ["H", 0.5, 0.8333, 0.2625], ["H", 0.6667, 0.6667, 0.2625], ["H", 0.6667, 0.1667, 0.2625], ["H", 0.8333, 0.5, 0.2625], ["H", 0.0, 0.8333, 0.2625], ["H", 1.0, 0.3333, 0.2625], ["O", 0.1127, 0.904, 0.7643], ["La", 0.8063, 0.4737, 0.6795], ["O", 0.669, 0.7151, 0.8628], ["Ti", 0.3521, 0.416, 0.9422], ["O", 0.1906, 0.334, 0.6516], ["O", 0.5255, 0.0558, 0.9611], ["O", 0.8715, 0.9015, 0.726], ["La", 0.1598, 0.4909, 0.6828], ["O", 0.4599, 0.9472, 0.6483], ["O", 0.8198, 0.6524, 0.9594], ["O", 0.87, 0.6804, 0.6527], ["O", 0.5315, 0.4853, 0.8277], ["O", 0.986, 0.155, 0.7708], ["O", 0.6421, 0.3034, 0.6522], ["La", 0.43, 0.0774, 0.685], ["O", 0.2548, 0.2316, 0.7785], ["O", 0.8299, 0.1894, 0.962], ["O", 0.3554, 0.3334, 0.7068], ["Ti", 0.8339, 0.7233, 0.7285], ["O", 0.346, 0.9147, 0.7264], ["O", 0.3402, 0.2202, 0.9612], ["O", 0.7653, 0.3357, 0.9136], ["O", 0.6716, 0.0564, 0.9143], ["La", 0.7651, 0.1831, 0.8695], ["O", 0.3279, 0.466, 0.7969], ["O", 0.9713, 0.7237, 0.706], ["La", 0.4318, 0.8561, 0.9304], ["O", 0.5215, 0.5037, 0.9616], ["O", 0.6093, 0.0033, 0.8325], ["Ti", 0.213, 0.0731, 0.9391], ["O", 0.4855, 0.4766, 0.6506], ["O", 0.845, 0.8592, 0.9046], ["O", 0.3405, 0.703, 0.7586], ["O", 0.3829, 0.38, 0.9069], ["O", 0.2436, 0.9331, 0.9292], ["O", 0.3697, 0.5957, 0.9342], ["Ti", 0.5308, 0.4097, 0.7258], ["Ti", 0.1331, 0.306, 0.7896], ["La", 0.779, 0.4364, 0.7886], ["O", 0.0009, 0.2294, 0.713], ["O", 0.6624, 0.8463, 0.9571], ["Ti", 0.4231, 0.3488, 0.7986], ["O", 0.2789, 0.7708, 0.9704], ["La", 0.682, 0.4504, 0.865], ["O", 0.0421, 0.6309, 0.7971], ["O", 0.3276, 0.6539, 0.6481], ["O", 0.9826, 0.4709, 0.7201], ["O", 0.1115, 0.4294, 0.766], ["La", 0.0893, 0.5346, 0.8411], ["Ti", 0.6684, 0.6763, 0.8239], ["O", 0.9714, 0.517, 0.9585], ["Ti", 0.4791, 0.8042, 0.6667], ["La", 0.6372, 0.6766, 0.924], ["O", 0.4166, 0.8415, 0.8804], ["La", 0.7529, 0.0167, 0.7894], ["O", 0.984, 0.2692, 0.9018], ["O", 0.3385, 0.1773, 0.6497], ["O", 0.8285, 0.8708, 0.8197], ["O", 0.0651, 0.3051, 0.8252], ["Ti", 0.0416, 0.8584, 0.6715], ["O", 0.8552, 0.6538, 0.7619], ["O", 0.5824, 0.7296, 0.7945], ["La", 0.1238, 0.7104, 0.7476], ["O", 0.6086, 0.9333, 0.7542], ["Ti", 0.4635, 0.8486, 0.7292], ["O", 0.7733, 0.5737, 0.9079], ["Ti", 0.3432, 0.3285, 0.6659], ["O", 0.1692, 0.8467, 0.6504], ["O", 0.3147, 0.2197, 0.8346], ["O", 0.6413, 0.8259, 0.6516], ["O", 0.5755, 0.9531, 0.6963], ["O", 0.5881, 0.2968, 0.7141], ["La", 0.0225, 0.8246, 0.8088], ["O", 0.541, 0.2033, 0.8665], ["O", 0.1328, 0.0992, 0.9081], ["O", 0.531, 0.2524, 0.8059], ["O", 0.0506, 0.6169, 0.8871], ["O", 0.0056, 0.4978, 0.6529], ["Ti", 0.4307, 0.8747, 0.8431], ["O", 0.6705, 0.577, 0.7117], ["La", 0.1162, 0.4894, 0.9189], ["Ti", 0.9616, 0.3184, 0.7424], ["O", 0.1655, 0.3377, 0.9578], ["O", 0.7978, 0.6163, 0.8236], ["O", 0.3182, 0.9492, 0.833], ["O", 0.17, 0.9987, 0.696], ["O", 0.8074, 0.2603, 0.7656], ["Ti", 0.8047, 0.489, 0.9414], ["O", 0.6734, 0.3417, 0.9631], ["O", 0.338, 0.7066, 0.8227], ["O", 0.0479, 0.9986, 0.9609], ["O", 0.841, 0.1716, 0.6513], ["O", 0.8275, 0.3849, 0.8403], ["Ti", 0.4245, 0.1427, 0.836], ["O", 0.2085, 0.4814, 0.8742], ["O", 0.5419, 0.4237, 0.7659], ["O", 0.8951, 0.0656, 0.8652], ["La", 0.1193, 0.0829, 0.7374], ["Ti", 0.3958, 0.6511, 0.7906], ["La", 0.0233, 0.7896, 0.905], ["O", 0.3888, 0.6961, 0.7013], ["La", 0.9112, 0.0709, 0.9288], ["O", 0.0103, 0.8748, 0.8601], ["Ti", 0.6883, 0.186, 0.9414], ["La", 0.824, 0.0275, 0.6837], ["O", 0.9787, 0.9688, 0.6527], ["Ti", 0.8539, 0.8901, 0.8627], ["La", 0.1747, 0.2675, 0.8693]]}, "definitions": "The barrier for holes is the channel's valence edge less the insulator's, and that for electrons is the insulator's conduction edge less the channel's. By our own rule, the glass's valence edge passes over one filled level for every 20 anions, which in oxides usually puts it 0.2 to 0.7 eV under the highest, and with nitrogen can put it further. Its conduction edge passes over up to as many empty levels that are spread over fewer than ten atoms.", "run_times": ["r²SCAN and HSE06 on the channel's crystal (4 atoms): 11 s on 16 vCPUs (Intel Xeon).", "melt, quench and vibrations of the glass with PET-MAD, 6 runs (99 atoms): 1,944 to 2,293 s each on 4 vCPUs (AMD EPYC).", "r²SCAN relaxation of the glass in the DFT code, 6 runs (99 atoms): 175 to 718 s each on 16 vCPUs (AMD EPYC, Intel Xeon).", "levels of the glass in the DFT code, once with HSE06 and twice with dielectric-dependent PBE0, 6 runs (99 atoms): 275 to 429 s each on 16 vCPUs (AMD EPYC, Intel Xeon).", "melt and quench of the insulator on the channel with PET-MAD, 10 runs (276 atoms): 981 to 1,899 s each on 16 vCPUs (AMD EPYC).", "r²SCAN relaxation of the stack in the DFT code, 10 runs (366 atoms): 310 to 1,060 s each on 16 vCPUs (AMD EPYC, Intel Xeon)."]}